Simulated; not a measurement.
{"formula": "BaLa2O2", "space_group": "I4/mmm", "property": "electric field gradients and quadrupole couplings", "method": {"name": "r²SCAN+rVV10", "program": "dft", "known_error": "These runs use the DFT code's usual PAW data, as the ground state did."}, "notes": ["The gradients are for atoms at rest. Vzz is the tensor's principal value of largest size. A coupling is the size of eQVzz/h, for the isotope's tabulated quadrupole moment Q (Stone, IAEA, INDC(NDS)-0833, 2021).", "The gradients are those of the magnetic state, whose order, uneven filling of the orbitals or slight distortion can give a site a gradient or an asymmetry that the structure's symmetry forbids. Where it makes a site's atoms differ, the largest is given. An NQR line leaves out the hyperfine field of that order, which would split it.", "The remaining notes are on the crystal's structure and ground state.", "Without a U, r²SCAN+rVV10 can turn an insulating oxide or halide with moments into a metal.", "r²SCAN+rVV10 can give a metal moments that are too large, or that the real one lacks, and can choose the wrong order."], "caution": "Some of these results are doubtful; see the notes after them.", "values": {"sites": {"Ba": {"Vzz_1e21_V_per_m2": -5.53, "asymmetry": 0.0, "isotope": "137Ba", "quadrupole_coupling_size_MHz": 31.5, "highest_NQR_line_MHz": 15.8}, "La": {"Vzz_1e21_V_per_m2": 5.73, "asymmetry": 0.0, "Vzz_axis": "along c", "isotope": "139La", "quadrupole_coupling_size_MHz": 28.5, "highest_NQR_line_MHz": 6.11}, "O": {"Vzz_1e21_V_per_m2": 0.27, "asymmetry": 0.0, "isotope": "17O", "quadrupole_coupling_size_MHz": 0.168, "highest_NQR_line_MHz": 0.05}}}, "structure": {"cell": {"a": 4.203, "c": 18.884}, "sites": [["Ba", "2a", 0, 0, 0], ["La", "4e", 0, 0, 0.3098], ["O", "4d", 0, 0.5, 0.25]], "relaxed_in": "r²SCAN+rVV10", "starting_structure": "a calculated one from the Alexandria database"}, "ground_state": {"method": "r²SCAN+rVV10", "program": "dft", "energy_above_hull_meV_per_atom": 66, "magnetic_order": "antiferromagnetic"}, "notes_on_the_results": {"notes": ["At Ba and O, a coarser mesh of k-points may change the gradient by up to a quarter, or by 0.04 × 10²¹ V/m² where it is small."]}, "run_times": {"this_property": ["r²SCAN+rVV10 single point with electric field gradients (10 atoms, 1,176 k-points, spin-polarised): 3.5 min on 4 vCPUs (Intel Xeon).", "r²SCAN+rVV10 single point with electric field gradients on a coarser k-mesh as a check (10 atoms, 576 k-points, spin-polarised): 92 s on 4 vCPUs (Intel Xeon).", "Together these used 20 vCPU-minutes."]}}